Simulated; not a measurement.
{"formula": "Sc2ZnAl", "space_group": "Fm-3m", "property": "orbital make-up of the electronic states", "method": {"name": "r²SCAN, with Löwdin's projections of the states", "program": "our DFT code", "known_error": "In our tests on 61 crystals, our DFT code and VASP agreed within 0.05 eV on a centre and 1 point on a share nine times in ten, but another choice of orbitals often changes a share by 10 to 60% of itself, and typically moves a centre by 0.1 eV, or by 0.3 for an early metal's d and 0.7 for a metal's p."}, "notes": ["Our DFT code projects the states on free atoms' orbitals, made orthogonal by Löwdin's method, and our own script averages over energy, so counts and shares are approximate.", "A shell's centre is the mean energy of the middle 80% of its filled states, over all its element's atoms, and its marks are the means around their 10% and 90% points. Its count includes its share of the bonds, so a formally empty shell has one too.", "In our tests against measurement (in arXiv:1505.05245 and arXiv:2007.11150), r²SCAN put the d states of Zn and Cd 1.6 to 3.2 eV too high.", "Energies are from the Fermi level, and states are counted down to −17 eV. A shell may have gaps between its marks, so its centre is a mean and needn't be a level. Weight in a distant band can pull a mark far out, and the centre too.", "Densities of states are of both spins, and are converged to about 5%, except beside narrow peaks and in dips. Those at the Fermi level are averaged over about 0.1 eV, so beside a steep edge they take in its tail.", "The rest of the states lies in shells that aren't named, such as most elements' outer s, or in no orbital, as between the atoms. Most metals' empty p shells aren't projected on, so their neighbours' counts and shares take in part of that weight.", "The d shell of Sc is wide enough to take in part of the neighbours' states, so its weight in the filled states and at the Fermi level can be too high."], "values": {"filled_shells": {"Sc 3d": {"electrons_per_atom": 2.0, "centre_eV": -1.62, "lower_mark_eV": -4.6, "upper_mark_eV": -0.2}, "Zn 3d": {"electrons_per_atom": 9.9, "centre_eV": -7.3, "lower_mark_eV": -7.4, "upper_mark_eV": -7.2}, "Al 3p": {"electrons_per_atom": 2.9, "centre_eV": -2.19, "lower_mark_eV": -5.1, "upper_mark_eV": -0.8}}, "states_at_the_fermi_level_per_eV_per_atom": 0.6, "mean_states_per_eV_per_atom_in_ranges_from_the_fermi_level": {"−1.5 to 0 eV": 0.6, "−0.3 to 0 eV": 0.64, "0 to 0.3 eV": 0.53, "0 to 1.5 eV": 0.79}, "shares_at_the_fermi_level_percent": {"Sc 3d": 83, "Al 3p": 3, "Zn 3d": 1, "the rest": 13}, "states_at_the_fermi_level_per_eV_per_atom_of_its_element": {"Sc 3d": 0.99, "Zn 3d": 0.017, "Al 3p": 0.08}}, "structure": {"cell": {"a": 6.717}, "sites": [["Sc", "8c", 0.25, 0.25, 0.25], ["Zn", "4a", 0, 0, 0], ["Al", "4b", 0.5, 0.5, 0.5]], "relaxed_in": "r²SCAN", "starting_structure": "a calculated one from the Materials Project"}, "ground_state": {"method": "r²SCAN", "program": "our DFT code", "energy_above_hull_meV_per_atom": 0, "magnetic_order": "none"}, "notes_on_the_results": {"notes": ["Within 1.5 eV of the Fermi level the density of states, per eV and atom and averaged over about 0.1 eV, is highest (1.41) at the upper end of that range. Within 1.5 eV of the Fermi level it is lowest (0.44) at +0.60 eV."]}, "run_times": {"this_property": ["Our DFT code, r²SCAN single point with density of states (4 atoms, 9×9×9 k-mesh, 17×17×17 k-mesh for the density of states): 8 s on 4 vCPUs (AMD EPYC)."]}}